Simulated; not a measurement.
{"material": "amorphous Ti₀.₆Si₀.₄O₂ on SiGe", "family": "amorphous insulators on silicon, germanium and other cubic channels", "design": {"channel": "SiGe", "host": "Ti", "guest": "Si", "share": 0.4, "nitrogen": 0}, "what": "one cell of amorphous Ti₀.₆Si₀.₄O₂", "formula": "Ti21O70Si14", "method": "Quenched from the melt with the learned potential PET-MAD, which also gave the vibrations, and relaxed with its cell in r²SCAN (our DFT code). The gap with vibrations is from one snapshot, so its difference from the gap at rest is noisy. A gap is at Γ. It passes over one filled level for every 20 anions, and up to as many empty ones that are spread over fewer than ten atoms. The optical permittivity is from r²SCAN in VASP.", "check_against_measurements": {"summary": "This method failed its check, against internal photoemission from one group on 12 channels and photoemission from seven groups on silicon. Between channels, a change in the insulator's conduction edge over the channel's valence edge was 0.68 eV off (root mean square), where 0.5 was allowed and predicting no change gives 0.70. A change of insulator was 0.69 eV off for electrons, against 0.64, and 0.87 for holes, against 0.92. Without silica, both were about twice as far off as predicting no change. Against internal photoemission, the conduction edges of insulators other than silica lay 0.5 eV too low on silicon, on average, and 0.5 eV too high on germanium. Barriers for holes were 0.7 eV too high on average, and Al₂O₃'s and HfO₂'s on silicon 0.9 to 2.3 eV too high. Nine of the alloy channels weren't compared, SiGe among them. The channel's gap, which the barrier for electrons subtracts, is unchecked, as are the density, the permittivity and the bonds.", "properties": {}}, "caveats": ["By our own rule, a cell is partly crystallised if its cations' strongest Bragg peak is over half a perfect crystal's. Glassy ones have 0.15 to 0.4 of it, and some lie between.", "The hybrid's gaps of these glasses can miss those of real films by about 2 eV either way. Silica's is 9.9 eV against a measured 8.9 (Afanas'ev and Stesmans, 2000)."], "quench_ps": 13.8, "partly_crystallised": false, "density_g_cm3": 2.631, "optical_permittivity_zz": 3.096, "gap_ev": {"r2scan": 3.79, "hse06": 5.03, "dielectric_dependent_pbe0": 6.537, "dielectric_dependent_pbe0_with_vibrations": 6.335}, "cations": {"Si": {"anions_around": 4.0, "median_bond_angstrom": 1.618}, "Ti": {"anions_around": 4.952, "median_bond_angstrom": 1.867}}, "largest_force_left_ev_angstrom": 0.04, "structure_from_learned_potential": {"lattice_angstrom": [[11.699, 0.0, 0.0], [0.0, 11.699, 0.0], [0.0, 0.0, 11.699]], "sites_fractional": [["Si", 0.594, 0.1533, 0.2646], ["O", 0.1883, 0.9613, 0.4078], ["O", 0.8473, 0.3736, 0.752], ["Si", 0.9431, 0.377, 0.6504], ["O", 0.5928, 0.0385, 0.5366], ["O", 0.1429, 0.3035, 0.8963], ["O", 0.3423, 0.074, 0.5013], ["O", 0.5066, 0.2591, 0.927], ["O", 0.6004, 0.6187, 0.0522], ["O", 0.6889, 0.8338, 0.4515], ["O", 0.6843, 0.3965, 0.9497], ["O", 0.1702, 0.1308, 0.6168], ["O", 0.0274, 0.5331, 0.1571], ["O", 0.0785, 0.5308, 0.3768], ["Ti", 0.717, 0.9882, 0.4445], ["Si", 0.9151, 0.1687, 0.4789], ["Ti", 0.5989, 0.4116, 0.6095], ["O", 0.1944, 0.1643, 0.2933], ["Si", 0.8752, 0.6936, 0.7792], ["Ti", 0.9731, 0.0401, 0.0737], ["O", 0.3158, 0.9146, 0.6551], ["Si", 0.8346, 0.2447, 0.2359], ["Ti", 0.4093, 0.8567, 0.989], ["O", 0.3943, 0.69, 0.6636], ["O", 0.8592, 0.8234, 0.8264], ["O", 0.2812, 0.7524, 0.4875], ["O", 0.2866, 0.3767, 0.7455], ["Ti", 0.8147, 0.4481, 0.8851], ["O", 0.4019, 0.2142, 0.6397], ["O", 0.4133, 0.522, 0.1519], ["O", 0.4339, 0.0175, 0.964], ["O", 0.866, 0.9269, 0.3596], ["Ti", 0.196, 0.1297, 0.4478], ["Si", 0.1642, 0.403, 0.803], ["O", 0.3139, 0.5753, 0.3568], ["Ti", 0.6552, 0.7541, 0.1016], ["O", 0.6203, 0.27, 0.5593], ["O", 0.9999, 0.8779, 0.0037], ["O", 0.5112, 0.1401, 0.1545], ["Ti", 0.4408, 0.1533, 0.0191], ["Si", 0.1312, 0.6601, 0.8492], ["O", 0.8185, 0.0808, 0.521], ["Si", 0.8679, 0.8738, 0.9548], ["Ti", 0.3178, 0.9018, 0.4809], ["Ti", 0.2106, 0.4604, 0.3982], ["Ti", 0.0315, 0.9322, 0.3499], ["O", 0.512, 0.199, 0.3668], ["Ti", 0.3395, 0.6454, 0.2145], ["O", 0.6966, 0.2387, 0.2279], ["O", 0.4484, 0.7387, 0.25], ["Ti", 0.3665, 0.6258, 0.5224], ["Ti", 0.133, 0.8182, 0.0825], ["Si", 0.3326, 0.7927, 0.7319], ["Ti", 0.206, 0.2683, 0.1823], ["O", 0.7006, 0.5198, 0.5681], ["O", 0.9195, 0.4872, 0.571], ["O", 0.1755, 0.712, 0.2028], ["O", 0.7854, 0.7953, 0.0317], ["O", 0.8034, 0.5993, 0.8522], ["O", 0.8356, 0.6432, 0.4314], ["O", 0.1277, 0.7042, 0.979], ["O", 0.4118, 0.8284, 0.8384], ["O", 0.2099, 0.7466, 0.7748], ["O", 0.6566, 0.037, 0.3089], ["O", 0.0306, 0.7842, 0.376], ["O", 0.9055, 0.7087, 0.2223], ["O", 0.4542, 0.4446, 0.5555], ["O", 0.6809, 0.7535, 0.2586], ["Ti", 0.3255, 0.3624, 0.5988], ["O", 0.2368, 0.3028, 0.4768], ["O", 0.174, 0.529, 0.8561], ["O", 0.8347, 0.6866, 0.6482], ["O", 0.2589, 0.1165, 0.8317], ["O", 0.8475, 0.0095, 0.9793], ["O", 0.0279, 0.0932, 0.4407], ["O", 0.4684, 0.4824, 0.9367], ["O", 0.5098, 0.6579, 0.4596], ["O", 0.0863, 0.1072, 0.991], ["O", 0.0672, 0.3945, 0.707], ["O", 0.8998, 0.1418, 0.1665], ["O", 0.3841, 0.6894, 0.0284], ["O", 0.0083, 0.6595, 0.7878], ["O", 0.2531, 0.5063, 0.551], ["Si", 0.189, 0.1791, 0.9331], ["Ti", 0.8263, 0.7687, 0.3414], ["O", 0.0542, 0.9466, 0.1931], ["O", 0.2626, 0.8866, 0.051], ["O", 0.5755, 0.4017, 0.76], ["O", 0.0732, 0.3144, 0.124], ["Si", 0.5567, 0.3838, 0.8948], ["O", 0.8731, 0.2397, 0.3681], ["Ti", 0.5116, 0.1622, 0.5183], ["Si", 0.822, 0.5844, 0.5546], ["Ti", 0.5526, 0.7742, 0.3752], ["Si", 0.9767, 0.4146, 0.1118], ["O", 0.5496, 0.8532, 0.0591], ["O", 0.2492, 0.3869, 0.2596], ["O", 0.2821, 0.2039, 0.0423], ["O", 0.8688, 0.3684, 0.1853], ["Si", 0.4684, 0.5772, 0.0365], ["O", 0.9455, 0.2605, 0.5773], ["O", 0.4545, 0.89, 0.4138], ["Ti", 0.297, 0.0909, 0.6776], ["Ti", 0.0417, 0.6425, 0.2693], ["O", 0.934, 0.4279, 0.9801]]}, "structure_after_r2scan": {"lattice_angstrom": [[11.516, 0.04, 0.019], [0.04, 11.455, 0.031], [0.019, 0.031, 12.05]], "sites_fractional": [["Si", 0.5892, 0.1615, 0.2646], ["O", 0.182, 0.9571, 0.4126], ["O", 0.8534, 0.369, 0.7561], ["Si", 0.9471, 0.3775, 0.655], ["O", 0.5843, 0.0378, 0.5282], ["O", 0.1525, 0.3055, 0.8995], ["O", 0.3405, 0.0747, 0.4972], ["O", 0.5044, 0.2581, 0.9244], ["O", 0.6006, 0.6082, 0.0642], ["O", 0.6875, 0.8348, 0.4486], ["O", 0.6862, 0.3921, 0.9458], ["O", 0.1655, 0.1249, 0.6148], ["O", 0.0445, 0.5308, 0.1433], ["O", 0.0722, 0.5214, 0.3664], ["Ti", 0.7135, 0.992, 0.4404], ["Si", 0.9098, 0.1762, 0.4757], ["Ti", 0.5963, 0.4118, 0.6125], ["O", 0.203, 0.1571, 0.2942], ["Si", 0.8708, 0.7007, 0.7888], ["Ti", 0.9691, 0.0457, 0.0779], ["O", 0.324, 0.9133, 0.6508], ["Si", 0.8312, 0.2536, 0.2387], ["Ti", 0.4151, 0.8548, 0.9819], ["O", 0.4022, 0.6872, 0.6583], ["O", 0.8479, 0.8294, 0.8414], ["O", 0.2757, 0.7495, 0.4914], ["O", 0.2938, 0.3853, 0.7454], ["Ti", 0.8211, 0.4418, 0.8875], ["O", 0.3953, 0.2146, 0.636], ["O", 0.4007, 0.5165, 0.1413], ["O", 0.4477, 0.0176, 0.9568], ["O", 0.8644, 0.9313, 0.3559], ["Ti", 0.1935, 0.1323, 0.4471], ["Si", 0.1687, 0.4026, 0.8041], ["O", 0.3148, 0.5726, 0.3556], ["Ti", 0.6539, 0.7472, 0.1119], ["O", 0.6172, 0.2713, 0.5564], ["O", 0.9961, 0.8776, 0.0144], ["O", 0.5062, 0.1434, 0.1577], ["Ti", 0.4467, 0.151, 0.0192], ["Si", 0.134, 0.6678, 0.8469], ["O", 0.8153, 0.0839, 0.5182], ["Si", 0.8621, 0.8733, 0.9679], ["Ti", 0.3168, 0.9009, 0.4802], ["Ti", 0.2089, 0.4549, 0.3939], ["Ti", 0.0295, 0.9372, 0.3426], ["O", 0.5063, 0.2069, 0.3652], ["Ti", 0.3372, 0.639, 0.2165], ["O", 0.6911, 0.2512, 0.2276], ["O", 0.4548, 0.7289, 0.2438], ["Ti", 0.3678, 0.6237, 0.5221], ["Ti", 0.1409, 0.8216, 0.0791], ["Si", 0.343, 0.792, 0.7289], ["Ti", 0.2153, 0.2593, 0.1836], ["O", 0.7024, 0.5209, 0.5772], ["O", 0.9274, 0.4997, 0.5902], ["O", 0.179, 0.7154, 0.1972], ["O", 0.7882, 0.7863, 0.0447], ["O", 0.8087, 0.5967, 0.8591], ["O", 0.838, 0.6529, 0.4512], ["O", 0.1377, 0.7128, 0.9729], ["O", 0.4217, 0.8277, 0.833], ["O", 0.2176, 0.7474, 0.7709], ["O", 0.6553, 0.0434, 0.308], ["O", 0.0214, 0.782, 0.3591], ["O", 0.8923, 0.6767, 0.2325], ["O", 0.4489, 0.4473, 0.559], ["O", 0.6833, 0.7544, 0.2636], ["Ti", 0.3172, 0.3657, 0.6], ["O", 0.2306, 0.3002, 0.4749], ["O", 0.1669, 0.5312, 0.8543], ["O", 0.8255, 0.6958, 0.6628], ["O", 0.2549, 0.1115, 0.8284], ["O", 0.8384, 0.0109, 0.9934], ["O", 0.0247, 0.1019, 0.4337], ["O", 0.4702, 0.4853, 0.9322], ["O", 0.5112, 0.6534, 0.4546], ["O", 0.081, 0.106, 0.9864], ["O", 0.076, 0.3811, 0.7068], ["O", 0.8959, 0.1467, 0.1726], ["O", 0.3877, 0.6915, 0.0196], ["O", 0.0084, 0.6775, 0.7906], ["O", 0.245, 0.5067, 0.5439], ["Si", 0.1905, 0.1742, 0.9326], ["Ti", 0.8322, 0.7664, 0.3481], ["O", 0.0571, 0.955, 0.1929], ["O", 0.2696, 0.8963, 0.0465], ["O", 0.5751, 0.3976, 0.759], ["O", 0.0788, 0.3038, 0.127], ["Si", 0.5578, 0.383, 0.8907], ["O", 0.8639, 0.249, 0.3689], ["Ti", 0.5037, 0.1655, 0.5124], ["Si", 0.8225, 0.5927, 0.5706], ["Ti", 0.5518, 0.7722, 0.3702], ["Si", 0.9845, 0.4101, 0.1097], ["O", 0.5522, 0.8502, 0.0605], ["O", 0.2533, 0.381, 0.2613], ["O", 0.2836, 0.1926, 0.0399], ["O", 0.8749, 0.3769, 0.1882], ["Si", 0.4671, 0.5747, 0.0347], ["O", 0.9419, 0.2685, 0.5715], ["O", 0.4483, 0.8899, 0.4016], ["Ti", 0.2933, 0.0882, 0.6772], ["Ti", 0.0399, 0.6344, 0.2601], ["O", 0.9396, 0.4157, 0.9821]]}, "run_times": ["r²SCAN and HSE06 on the channel's crystal in our DFT code (8 atoms): 40 s on 16 vCPUs (AMD EPYC).", "melt, quench and vibrations of the glass with PET-MAD, 6 runs (105 atoms): 3,016 to 3,149 s each on 4 vCPUs (AMD EPYC).", "r²SCAN relaxation of the glass in our DFT code, 6 runs (105 atoms): 225 to 812 s each on 16 vCPUs (AMD EPYC, Intel Xeon).", "levels of the glass in our DFT code, once with HSE06 and twice with dielectric-dependent PBE0, 6 runs (105 atoms): 251 to 456 s each on 16 vCPUs (AMD EPYC, Intel Xeon).", "melt and quench of the insulator on the channel with PET-MAD, 10 runs (230 atoms): 856 to 1,502 s each on 16 vCPUs (AMD EPYC).", "r²SCAN relaxation of the stack in our DFT code, 10 runs (230 atoms): 197 to 857 s each on 16 vCPUs (AMD EPYC, Intel Xeon)."]}